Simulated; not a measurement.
{"formula": "InF3", "space_group": "R-3c", "property": "point defect", "of": {"defect": "Sn on In's site"}, "method": {"name": "r²SCAN supercell at one k-point, searched from several starting structures in PBEsol, corrected for its size, and set against HSE06's band edges", "program": "VASP 6.6.1, with our DFT code for the band edges and the permittivity, and pydefect 0.10.1 for the correction"}, "notes": ["Charges from +1 to −1 were calculated, in a supercell of 64 atoms whose images lie 10.6 Å apart. There, at one mean-value k-point, away from Γ, VASP relaxed ten defect structures with PBEsol, and then, with r²SCAN, the best at each charge that the defect held. A relaxation stops, often at its first step in the second functional, once it is predicted to gain under 4 meV more in the first or 8 meV in the second, and that gain is counted. One that runs out of steps may have up to 50 meV left. The size correction (after Kumagai and Oba) uses a static permittivity of 5.8 to 6.5 by axis.", "The remaining notes are on the crystal's structure and ground state.", "The gap of a halide in r²SCAN is typically 25 to 35% too narrow, by our tests."], "caution": "Some of these results are doubtful; see the notes after them.", "structure": {"cell": {"a": 5.294, "c": 14.604}, "sites": [["In", "6b", 0, 0, 0], ["F", "18e", 0.3667, 0, 0.25]], "relaxed_in": "r²SCAN", "starting_structure": "a measured one from the Crystallography Open Database"}, "values": {"host_band_gap_eV": 6.45, "stable_charges": [1, 0], "further_charges_may_be_stable": true, "transition_levels": [{"charges": "+1/0", "above_valence_band_eV": null, "below_conduction_band_eV": null}], "formation_energy_with_fermi_level_at_valence_band_top_eV": {"+1": -4.9, "0": null, "-1": 6.92}, "formation_energy_with_fermi_level_in_mid_gap_eV": -1.67, "growth_for_these_energies": {"favours_the_defect": "most", "chemical_potentials_from_elements_at_0_K_eV": {"Sn": -1.47, "In": -2.26}, "in_equilibrium_with": ["solid Sn₃F₈ from the Materials Project", "solid InSnF₇ (structure by analogy)"]}, "unpaired_electrons": {"+1": 0, "0": 1}}, "ground_state": {"method": "r²SCAN", "program": "our DFT code", "energy_above_hull_meV_per_atom": 0, "magnetic_order": "none"}, "notes_on_the_results": {"notes": ["Aligned by the mean electrostatic potential, HSE06's valence-band top lies 0.97 eV below r²SCAN's, and its conduction-band bottom 0.35 eV above r²SCAN's, whose gap is 5.13 eV with the supercell's settings. Unless it is said below, a deep level stays put while those edges move, so its depth changes by that edge's shift.", "It isn't known whether the defect can turn negative.", "At a charge of +1, it has 6 F at 1.98 Å, where In had 6 F at 2.08 Å. At a charge of 0 the defect has the localised electron. 46% of its orbital is on one Sn, with 43% in all on six F nearby. The Sn's 6 bonds to F, of 1.98 Å, lengthen by 0.14 Å.", "The following capture's numbers are only for information, and aren't settled, since the energy of one of its two charges isn't. At a charge of 0 the defect can capture a hole from the valence-band top, which frees 4.92 eV. The atoms then move, by 2.2 amu^½ Å in mass-weighted distance, and give 1.91 eV to phonons, so the emission peaks at 3.01 eV. Of that relaxation, 0.58 eV is the correction for the cell's size, mostly for the ions' polarisation beyond it. The motion and its forces are only those within the cell. By the forces that set off that motion, the phonons' mean energy is 60 meV, and so the Huang–Rhys factor is 32. That makes the band 0.80 eV wide at half its height in the cold, and 0.88 eV at 300 K. The two states' parabolas cross 1.2 eV up, which is the classical barrier to capture without light. Any error in HSE06's gap passes into these energies.", "At a charge of 0 the electron is loosely trapped. In our tests such ones came out up to 1.1 eV deeper than in HSE06, so that charge's energy and levels aren't settled.", "These numbers aren't settled, and are only for information. With the Fermi level at the valence-band top, the formation energy came out at 0.02 eV at a charge of 0. A localised carrier's energy is from an orbital of the distorted cell without it, and moves with its band edge from r²SCAN to HSE06. Counted from the valence-band top, the runs put the level (+1/0) at 4.92 eV.", "F₂ is taken as no richer than at 1000 K and 1 bar, and all else is at 0 K. With the Fermi level less than 4.90 eV above the valence-band top its energy is below zero, so it would form until it had pushed the Fermi level back.", "Only the nearest neighbours are listed, so longer bonds may be left out. HSE06 often makes so wide a gap too narrow, by a few tenths of an eV or, in the widest, by over 2 eV, so levels may lie further from one edge or both than is given, and one just inside the true gap may be missed. The edges' error also passes into the formation energies of charged states, and of those with a shallow or localised carrier."], "on_the_method": {"known_error": "Twenty donors' levels were 0.15 eV from measured ones on average, but the seven deeper than 0.1 eV were 0.4 off and the worst 1.4; formation energies were 0.5 eV off for Schottky and Frenkel pairs, nearly all in halides, and a like calculation of neutral oxygen vacancies was 0.8 eV off."}}, "run_times": {"this_property": ["Our DFT code, r²SCAN single point (8 atoms, 108 k-points): 9 s on 4 vCPUs (Intel Xeon Platinum 8375C).", "Our DFT code, HSE06 single point with band energies (8 atoms, 50 k-points, bands at 2 k-points): 12 s on 16 vCPUs (AMD EPYC).", "Our DFT code, r²SCAN single point with band energies (8 atoms, 196 k-points, bands at 4 k-points): 7 s on 4 vCPUs (AMD EPYC).", "Our DFT code, r²SCAN DFPT Γ-point phonons, permittivity and Born charges with their ground state (8 atoms, 108 k-points, further k-points of its own for the field's response): 16 s on 16 vCPUs (AMD EPYC).", "pydefect, finite-size charge corrections, 13 runs: 2 to 3 s each on 4 vCPUs (AMD EPYC), summing to 35 s.", "Its runs, timed or not, include those on the perfect crystal, and any on an element, but not those behind its hull of competing phases."]}}